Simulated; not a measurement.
{"formula": "ScCoPtGa", "space_group": "F-43m", "property": "magnetocrystalline anisotropy and orbital moments", "method": {"name": "r²SCAN with spin–orbit coupling, in the projected form, by second variation, summed by tetrahedra", "program": "dft", "known_error": "On 20 ferromagnetic metals in our tests, given their measured structures and orders, it had the measured easy direction for 16 and the anisotropy constant within a factor of two for 10, but another order can reverse its sign. r²SCAN has no unique form for spins that can tilt. On 60 random magnets with small cells, in the DFT code but with smearing, older PAW data and coarser k-meshes, the spin–orbit part in its multicollinear form, which we trust less, differed from the projected form's by a median of 21%, and had the other sign for 6. In the projected form, second variation came within 10% of self-consistent runs for 56 of the 58 of those that had both."}, "notes": ["With so heavy an element, second variation can be a third off a self-consistent result.", "The anisotropy is for 0 K, and includes the dipolar energy. We haven't tested the orbital moments against measurements.", "The remaining notes are on the crystal's structure and ground state.", "r²SCAN puts the magnetic metals Cr, Fe and Co too low in energy beside many of their compounds, so one that has been made can seem unstable, most of all where that element is among its competing phases.", "r²SCAN can give a metal moments that are too large, or that the real one lacks, and can choose the wrong order."], "caution": "The crystal's structure or ground state is in some doubt; see the notes after the results.", "values": {"anisotropy_constant_MJ_per_m3": -3.93, "anisotropy_energy_meV_per_magnetic_atom": -1.5, "easy_plane_at_right_angles_to": "c", "direction_is_clear_of_the_k_point_error": true, "orbital_moments_μB": {"spins along c": {"Co": 0.039, "Pt": 0.027}, "spins along a": {"Co": 0.048, "Pt": 0.005}}}, "structure": {"cell": {"a": 6.205}, "sites": [["Sc", "4a", 0, 0, 0], ["Co", "4c", 0.25, 0.25, 0.25], ["Pt", "4d", 0.75, 0.75, 0.75], ["Ga", "4b", 0.5, 0.5, 0.5]], "relaxed_in": "r²SCAN", "starting_structure": "a calculated one from the Open Quantum Materials Database"}, "ground_state": {"method": "r²SCAN", "program": "dft", "energy_above_hull_meV_per_atom": 89, "magnetic_order": "antiferromagnetic"}, "notes_on_the_results": {"notes": ["In the calculated order, spins are opposed in 2/3 of the Co–Co pairs at 4.39 Å and in none at 6.20 Å. The real crystal's pattern can be another.", "Spin–orbit coupling is added to the collinear state by second variation. In r²SCAN the spin moments within atomic spheres are Co ±1.60, Pt ±0.05 μB.", "The spins lie in the plane at right angles to c. Along c they cost 1.47 meV per magnetic atom more, so K = −3.93 MJ/m³, to within about 0.18 from the k-points and how they are summed. The order has less symmetry than the crystal, and this is for the domain whose spins are reversed by the shortest step along [011] and kept by that along [110].", "In meV per magnetic atom, the energy along a less that along c is made of −1.52 from spin–orbit coupling in second variation with smearing, +0.06 from removing the smearing and −0.01 from the dipolar fields between the atoms (without a sample's shape). Half the change in each element's spin–orbit energy is Sc −0.01, Co −0.18, Pt −1.19, Ga +0.02. That splits what two elements cause together equally between them, and would add up to the first part if second order were exact.", "Orbital moments are means over a site's atoms, projected on orthogonalised (Löwdin) atomic orbitals, in second variation, and positive where parallel to the atom's spin.", "The dipolar part is summed over the spin density of the run without spin–orbit coupling. It leaves out each atom's field on itself, taking an atom to be all the points that lie nearest to it.", "In its projected form, r²SCAN sees the spin density only along the direction that is being tested, so a tilt of the spins away from that direction has no exchange field.", "The finest k-mesh has 3,456 points. The directions' energies are summed on it by tetrahedra, which have no smearing but converge more slowly with the k-mesh. The density, the spin and orbital moments and the elements' shares have a Gaussian smearing of 0.1 eV. The PAW data and the cutoff, of 627 eV, are the defaults of the DFT code.", "The remaining notes are on the crystal's structure and ground state.", "In its magnetic order, a distortion strains the crystal by up to 0.2%, which is averaged out in the structure that is given."]}, "run_times": {"this_property": ["r²SCAN single point (8 atoms, 432 k-points, spin-polarised): 36 s on 4 vCPUs (Intel Xeon).", "NumPy and SciPy, dipolar sum over the spin density: 5 s on 4 vCPUs (Intel Xeon).", "r²SCAN single point with force-theorem magnetic anisotropy, continued from the converged state (8 atoms, 432 k-points, 3,456-point k-mesh for the non-self-consistent bands, spin-polarised): 4.5 min on 4 vCPUs (Intel Xeon).", "Together these used 21 vCPU-minutes."]}}